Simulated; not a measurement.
{"formula": "C2H7N", "space_group": "P2_1/c", "property": "orbital make-up of the electronic states", "method": {"name": "r²SCAN+rVV10, with Löwdin's projections of the states", "program": "our DFT code", "known_error": "In our tests on 61 crystals, our DFT code and VASP agreed within 0.05 eV on a centre and 1 point on a share nine times in ten, but another choice of orbitals often changes a share by 10 to 60% of itself, and typically moves a centre by 0.1 eV, or by 0.3 for an early metal's d and 0.7 for a metal's p."}, "notes": ["Our DFT code projects the states on free atoms' orbitals, made orthogonal by Löwdin's method, and our own script averages over energy, so counts and shares are approximate.", "A shell's centre is the mean energy of the middle 80% of its filled states, over all its element's atoms, and its marks are the means around their 10% and 90% points. Its count includes its share of the bonds, so a formally empty shell has one too.", "What a shell has below the lowest energy that is counted, as in the 2s bands of N, O and F, is left out, so its count can be short.", "Energies are from the valence-band top, and states are counted down to −12 eV. A shell may have gaps between its marks, so its centre is a mean and needn't be a level. Weight in a distant band can pull a mark far out, and the centre too.", "The shares of the highest filled and the lowest empty state are means over any states that are degenerate with them. Those within 0.3 eV can differ, since a flatter band nearby can outweigh that state.", "The remaining notes are on the crystal's structure and ground state.", "In a crystal of molecules, the gap in r²SCAN+rVV10 was typically 35 to 45% narrower than by G₀W₀ in our tests."], "caution": "Some of these results are doubtful; see the notes after them.", "structure": {"cell": {"a": 8.744, "b": 5.023, "c": 7.135, "beta": 114.27}, "sites": [["C", "4e", 0.1958, 0.1213, 0.2832], ["C", "4e", 0.2357, 0.6225, 0.6843], ["H", "4e", 0.0676, 0.1911, 0.1946], ["H", "4e", 0.1477, 0.7165, 0.1727], ["H", "4e", 0.2096, 0.0758, 0.4391], ["H", "4e", 0.2166, 0.5745, 0.5266], ["H", "4e", 0.2814, 0.2157, 0.7922], ["H", "4e", 0.4304, 0.7558, 0.9418], ["H", "4e", 0.4879, 0.5746, 0.7927], ["N", "4e", 0.4073, 0.7233, 0.7917]], "relaxed_in": "r²SCAN+rVV10", "starting_structure": "a measured one from the Crystallography Open Database"}, "values": {"filled_shells": {"C 2p": {"electrons_per_atom": 3.1, "centre_eV": -4.59, "lower_mark_eV": -7.5, "upper_mark_eV": -2.6}, "H 1s": {"electrons_per_atom": 0.6, "centre_eV": -4.99, "lower_mark_eV": -9.8, "upper_mark_eV": -2.7}, "N 2p": {"electrons_per_atom": 4.1, "centre_eV": -3.8, "lower_mark_eV": -8.0, "upper_mark_eV": -0.1}}, "shares_within_0.3_eV_of_the_valence_band_top_percent": {"N 2p": 77, "C 2p": 11, "H 1s": 4, "the rest": 7}, "shares_within_0.3_eV_of_the_conduction_band_bottom_percent": {"H 1s": 43, "C 2p": 14, "N 2p": 3, "the rest": 40}, "shares_of_the_highest_filled_state_percent": {"N 2p": 78, "C 2p": 12, "H 1s": 4, "the rest": 6}, "shares_of_the_lowest_empty_state_percent": {"H 1s": 44, "C 2p": 16, "N 2p": 4, "the rest": 36}}, "ground_state": {"method": "r²SCAN+rVV10", "program": "our DFT code", "energy_above_hull_meV_per_atom": 60, "magnetic_order": "none"}, "notes_on_the_results": {"notes": ["The rest of the states lies in shells that aren't named, such as most elements' outer s, or in no orbital, as between the atoms. At the conduction-band bottom it is so large that the named shells are a poor description.", "The remaining notes are on the crystal's structure and ground state.", "Its volume ends 11% smaller than in the measured structure from which it began. The calculation leaves out thermal and zero-point expansion."]}, "run_times": {"this_property": ["Our DFT code, r²SCAN+rVV10 single point with density of states (40 atoms, 80 k-points, 693-point k-mesh for the density of states): 30 s on 16 vCPUs (AMD EPYC)."]}}